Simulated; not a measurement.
{"capacitor": "A film of polar (Pca2₁) Hf₀.₅Zr₀.₅O₂ (001), 8 cation planes thick, at the polar bulk's lattice, between Mo(110) electrodes, with 1/6 O added for each outermost cation at the top face", "model": "It's a periodic stack at 0 K, which starts as one domain with abrupt, coherent interfaces, though the search may move their outermost anions. One slab of the electrode joins the film's top to the next image's bottom, which shorts the capacitor. The cell's area is 79.2 Å², each plane has 6 of the film's cations, and the electrodes are strained onto it. The alloy is one ordered arrangement, with the same composition in every layer, so its gap can differ from a random alloy's. Unless a change is named, the film starts stoichiometric, with each face ending in half of a plane of O, one for each outermost cation. Polarisation is counted from the cubic fluorite's, with every O kept between its two planes of cations.", "method": "Plane-wave PAW DFT in VASP 6.6.1 at 520 eV, with 2 irreducible k-points, Gaussian smearing of 0.15 eV and no spin. For each face the learned potential PET-MAD proposed structures, from a basin-hopping search of the registry and the outermost atoms' places, at one orientation of the electrode. Where it found several low ones, they were ranked by three DFT steps each, in a film of 6 cation planes whose middle was held as in the bulk. The whole stack's atoms and its third cell vector were then relaxed in r²SCAN+rVV10, with PET-MAD proposing the steps. Every other method is a single point on that structure. A barrier is the distance from the Fermi level to the film's band edge, extrapolated to its outermost cations along the straight line of the electrostatic potential at its middle's atoms, whose slope is the field. In a polar (001) fluorite that line is fitted with a tail from each face, which falls to 31% a plane, so its field is the one that the middle would have without the faces' distortions. r²SCAN+rVV10's edges are those of a crystal that repeats the film's middle, on a Γ-centred mesh and without spin–orbit coupling. Each other method's edges are those, moved by its difference from r²SCAN+rVV10 in the bulk. r²SCAN+rVV10, PBEsol, LDA and RPBE, whose gaps are too small, are each self-consistent in the whole stack, as is TASK, whose gap is wider. The values with HSE06's edges keep r²SCAN+rVV10's potential and Fermi level in the stack. The polarisation is the Berry phase of the crystal that repeats the middle, and the displacement field adds the electrons' response to the film's field, by PBEsol's optical permittivity. A layer's offset is null where it lacks a fifth or more of the bulk's anions. A contact is a pair within 1.2 times the sum of its covalent radii, and isn't a bond where anions lie between two metals.", "known_errors": "These ideal interfaces miss our marks against measured ones, which are rough, oxidised and full of defects. Our 52 barriers with HSE06's edges are a mean of 0.6 eV (28%) off, counting three that we couldn't calculate as wholly wrong, and their changes between electrodes 0.47 eV (94%), with 71% of signs right. In GaN the Fermi level always came out too near the valence band, by up to 1.2 eV. In our own tests, HSE06 in the whole stack differed from its edges alone by a mean of 0.15 eV, and by up to 0.7 (25%). An electrode twice as thick moved two stacks' barriers by up to 0.07 eV (3%), and Quantum ESPRESSO matched VASP's PBEsol barriers to a mean of 0.01 eV (under 1%). The barriers' changes on switching also miss our mark. Eight are a mean of 0.7 eV (130%) from measured ones, which is worse than guessing no change. SrRuO₃'s screening length on BaTiO₃ is 2.1 and 3.4 times two measured ones. An electrode twice as thick moved two stacks' changes by 0.05 eV (14 and 10%). The four built-in voltages that we checked against measurements were a mean of 1.3 V (about 190%) off, and two had the wrong sign. These energies have no measured values to be checked against. Faces of nearly the same energy can have very different barriers, and the search can miss a lower one. Between HfO₂, Hf₀.₅Zr₀.₅O₂ and ZrO₂ on one electrode, beyond the usual shift between those films, 30% of the barriers differed by over 0.25 eV (14% of their mean), and the worst by 2.5 eV, which can reverse the change on switching. So such a difference may come from the face that was found, and not from the film or electrode.", "numerical_checks": {"polarised_upwards": "The relaxation took 5 DFT points, and left a largest force of 0.015 eV/Å. With the faces' tails fitted, r²SCAN+rVV10's voltage across the film, as the top's barrier less the bottom's, is 0.04 V, where a plain line gives -0.11. A single point with spin ended with no moment over 0.05 µB. A finer k-mesh moves PBEsol's barriers by up to 0.025 eV (0.6% of its gap), and the voltage across the film from 0.049 to 0.039 V (by 21%).", "polarised_downwards": "The relaxation took 6 DFT points, and left a largest force of 0.012 eV/Å. With the faces' tails fitted, r²SCAN+rVV10's voltage across the film, as the top's barrier less the bottom's, is -0.21 V, where a plain line gives -0.08. A single point with spin ended with no moment over 0.05 µB. A finer k-mesh moves PBEsol's barriers by up to 0.015 eV (0.4% of its gap), and the voltage across the film from -0.207 to -0.212 V (by 2%)."}, "the_film's_bulk": {"lattice": "stress-free", "atoms_in_its_cell": 12, "that_cell's_r²SCAN+rVV10_edges_A": [5.245, 5.035, 5.057], "angles_deg": [90.0, 90.0, 90.0], "gaps_eV": {"r²SCAN+rVV10": 4.59, "PBEsol": 4.03, "LDA": 3.97, "RPBE": 4.14, "TASK": 5.33, "HSE06": 5.75}, "the_polar_phase's_r²SCAN+rVV10_polarisation_across_the_film_uC_per_cm2": 54.7, "its_PBEsol_optical_permittivity": 5.22}, "the_electrodes": {"crystal": "bcc Mo", "face": "Mo(110)", "r²SCAN+rVV10_bulk_a_b_c_A": [3.14, 3.14, 3.14], "principal_strains_to_fit_the_film_percent": [2.6, 0.7], "atomic_planes": 5, "atoms_in_its_first_plane": {"Mo": 11}}, "on_switching": {"about": "Each polarity has its own lowest interfaces, so these include any change in their bonding or registry, which a real electrode may not follow. The effective screening length is ε₀ times the barrier's change over the displacement field's, and is negative where that bonding outweighs the imperfect screening.", "the_bottom_electrode": {"electron_barrier_with_the_polarisation_pointing_away_less_towards_it_eV": {"r²SCAN+rVV10": -0.02, "PBEsol": -0.03, "LDA": -0.03, "RPBE": -0.03, "TASK": -0.03, "the_methods_agree_in_sign": "too close to tell", "PBEsol_on_a_finer_k-mesh": -0.02}, "r²SCAN+rVV10_effective_screening_length_A": -0.002}, "the_top_electrode": {"electron_barrier_with_the_polarisation_pointing_away_less_towards_it_eV": {"r²SCAN+rVV10": -0.22, "PBEsol": -0.22, "LDA": -0.22, "RPBE": -0.23, "TASK": -0.23, "the_methods_agree_in_sign": "yes", "PBEsol_on_a_finer_k-mesh": -0.23}, "r²SCAN+rVV10_effective_screening_length_A": -0.018}, "built-in_voltage_as_the_top's_electron_barrier_less_the_bottom's_interpolated_to_no_displacement_field_V": {"r²SCAN+rVV10": -0.08, "PBEsol": -0.08, "LDA": -0.07, "RPBE": -0.08, "TASK": -0.09, "the_methods_agree_in_sign": "yes"}, "mean_of_the_two_electron_barriers_upwards_less_downwards_eV": {"r²SCAN+rVV10": 0.1, "PBEsol": 0.09, "LDA": 0.1, "RPBE": 0.1, "TASK": 0.1, "the_methods_agree_in_sign": "yes"}, "energy_polarised_upwards_less_downwards_J_per_m2": {"r²SCAN+rVV10": -0.07, "PBEsol": -0.06, "LDA": -0.07, "RPBE": -0.05, "the_methods_agree_in_sign": "yes", "PBEsol_on_a_finer_k-mesh": -0.05}, "r²SCAN+rVV10_voltage_on_the_top_electrode_that_would_make_both_equally_stable_to_first_order_V": 0.06}, "what_the_change_does": {"about": "These are against the same capacitor with no change. The changed face was searched afresh, so they include any change in its reconstruction or registry, which can outweigh a small change's own effect. The O comes from O₂ at 0 K, with no zero-point energy or correction of the molecule's binding.", "without_the_change": "It stays polar, with 98% of the bulk's polarisation across its middle.", "polarised_upwards": {"outcome": "It stays polar, with 100% of the bulk's polarisation across its middle.", "shift_of_the_top's_electron_barrier_eV": {"r²SCAN+rVV10": 0.14, "PBEsol": 0.13, "LDA": 0.14, "RPBE": 0.13, "TASK": 0.14, "the_methods_agree_in_sign": "yes"}, "energy_of_the_change_eV_for_each_atom_added": {"r²SCAN+rVV10": -4.57, "PBEsol": -4.22, "LDA": -4.72, "RPBE": -3.65, "the_methods_agree_in_sign": "yes", "PBEsol_on_a_finer_k-mesh": -4.27}}, "polarised_downwards": {"outcome": "It stays polar, with 102% of the bulk's polarisation across its middle.", "shift_of_the_top's_electron_barrier_eV": {"r²SCAN+rVV10": -0.17, "PBEsol": -0.15, "LDA": -0.15, "RPBE": -0.16, "TASK": -0.18, "the_methods_agree_in_sign": "yes"}, "energy_of_the_change_eV_for_each_atom_added": {"r²SCAN+rVV10": -4.23, "PBEsol": -3.92, "LDA": -4.38, "RPBE": -3.41, "the_methods_agree_in_sign": "yes", "PBEsol_on_a_finer_k-mesh": -4.03}}}, "polarised_upwards": {"outcome": "It stays polar, with 100% of the bulk's polarisation across its middle.", "between_the_outermost_cation_planes_A": 17.64, "barriers_at_the_bottom_and_top_eV": {"HSE06's edges on r²SCAN+rVV10's line-up": {"for_electrons": [2.02, 2.05], "for_holes": [3.76, 3.72]}, "r²SCAN+rVV10": {"for_electrons": [1.59, 1.63], "for_holes": [3.02, 2.98]}, "PBEsol": {"for_electrons": [1.34, 1.39], "for_holes": [2.7, 2.65]}, "LDA": {"for_electrons": [1.3, 1.35], "for_holes": [2.7, 2.65]}, "RPBE": {"for_electrons": [1.42, 1.46], "for_holes": [2.75, 2.7]}, "TASK": {"for_electrons": [1.9, 1.94], "for_holes": [3.44, 3.41]}, "PBEsol_on_a_finer_k-mesh": {"for_electrons": [1.37, 1.41], "for_holes": [2.68, 2.64]}}, "upward_field_in_the_film_MV_per_cm": {"r²SCAN+rVV10": 0.2, "PBEsol": 0.3, "LDA": 0.3, "RPBE": 0.3, "TASK": 0.2}, "r²SCAN+rVV10_in_the_middle": {"upward_polarisation_of_its_structure_at_no_field_uC_per_cm2": 54.7, "upward_displacement_field_uC_per_cm2": 54.8, "strain_across_the_film_percent": -0.1}, "r²SCAN+rVV10_cation_planes_from_the_bottom": {"height_A": [0.0, 2.5, 5.04, 7.57, 10.1, 12.62, 15.14, 17.64], "cations'_offset_above_their_layer's_anions_A": [null, 0.27, 0.29, 0.29, 0.29, 0.3, 0.3, null], "that_offset_in_the_bulk_A": [0.29, 0.29, 0.29, 0.29, 0.29, 0.29, 0.29, 0.29], "states_at_the_Fermi_level_per_eV_and_cation": [0.083, 0.0045, 0.00026, 2.1e-05, 4.9e-05, 0.00071, 0.0077, 0.15], "cations'_mean_Bader_charge_e": [2.45, 2.67, 2.67, 2.67, 2.67, 2.67, 2.66, 2.34]}, "r²SCAN+rVV10_interfaces": {"bottom": {"outermost_cations_to_the_electrode's_first_plane_A": 2.79, "that_plane's_buckling_A": 0.29, "outermost_non-metals'_heights_beyond_those_cations_A": {"O": [1.15, 1.18, 1.22, 1.35, 1.35, 1.48]}, "contacts_from_the_film_to_the_electrode": [{"pair": "O–Mo", "per_nm2": 18.9, "shortest_and_mean_A": [2.06, 2.19]}, {"pair": "Hf–Mo", "per_nm2": 12.6, "shortest_and_mean_A": [2.94, 3.41]}, {"pair": "Zr–Mo", "per_nm2": 13.9, "shortest_and_mean_A": [2.94, 3.41]}], "Bader_charge_of_the_electrode's_nearer_half_e_per_nm2": 3.05, "outermost_non-metals'_mean_Bader_charges_e": {"O": -1.24}, "search": "PET-MAD relaxed 192 structures, and DFT tried 4. In J/m² over the chosen one they had 0.00, 0.04, 0.14, 0.15 in r²SCAN+rVV10, roughly, and 0.00, 0.05, 0.10, 0.11 on PET-MAD."}, "top": {"outermost_cations_to_the_electrode's_first_plane_A": 2.62, "that_plane's_buckling_A": 0.3, "outermost_non-metals'_heights_beyond_those_cations_A": {"O": [0.26, 0.31, 0.58, 0.85, 0.92, 0.99, 1.0]}, "contacts_from_the_film_to_the_electrode": [{"pair": "O–Mo", "per_nm2": 13.9, "shortest_and_mean_A": [2.1, 2.18]}, {"pair": "Zr–Mo", "per_nm2": 13.9, "shortest_and_mean_A": [2.85, 3.25]}, {"pair": "Hf–Mo", "per_nm2": 15.1, "shortest_and_mean_A": [2.89, 3.36]}], "Bader_charge_of_the_electrode's_nearer_half_e_per_nm2": 1.31, "outermost_non-metals'_mean_Bader_charges_e": {"O": -1.27}, "search": "PET-MAD relaxed 192 structures, and DFT tried 4. In J/m² over the chosen one they had 0.11, 0.00, 0.02, 0.09 in r²SCAN+rVV10, roughly, and -0.02, 0.00, 0.00, 0.01 on PET-MAD."}}, "r²SCAN+rVV10_structure": {"formula": "O97Hf24Zr24Mo55", "cell_A": [[5.245, 0.0, 0.0], [0.005, 15.105, 0.0], [-1.623, 3.821, 31.708]], "only_these_atoms_are_printed": "those from 0.7 Å inside the outermost cations' planes to 3.7 Å outside", "atoms_x_y_z_A": "Mo 3.42 13.17 -2.94; Mo 0.67 14.69 -2.93; Mo 2.11 6.36 -2.90; Mo 3.88 10.62 -2.85; Mo 4.93 5.04 -2.84; Mo 2.43 3.53 -2.74; Mo 0.97 11.88 -2.73; Mo 1.54 9.35 -2.72; Mo 3.00 0.80 -2.69; Mo 4.37 7.67 -2.68; Mo 5.19 2.12 -2.66; O 1.34 4.99 -1.48; O 4.14 3.72 -1.35; O 3.40 9.19 -1.35; O 0.72 13.46 -1.22; O 3.32 14.31 -1.18; O 0.65 8.34 -1.15; Hf 5.07 14.99 -0.05; Zr 2.45 7.66 -0.03; Zr 2.43 12.71 -0.03; Hf 5.08 10.00 -0.01; Zr 2.59 2.54 0.03; Hf 5.13 5.00 0.09; O 0.80 1.59 0.62; O 3.41 5.99 0.67; O 3.41 11.03 0.69; Hf 0.24 12.66 17.52; Zr 2.86 10.07 17.59; Zr 2.77 0.07 17.64; Hf 0.09 7.61 17.64; Hf 0.12 2.59 17.67; Zr 2.75 4.81 17.76; O 2.04 1.93 17.89; O 4.67 0.72 17.94; O 3.88 6.38 18.22; O 1.35 11.13 18.49; O 1.26 6.18 18.56; O 4.44 9.27 18.62; O 3.99 11.89 18.63; Mo 1.90 2.06 20.08; Mo 4.64 0.58 20.10; Mo 0.47 10.09 20.18; Mo 2.60 11.74 20.19; Mo 1.27 4.75 20.23; Mo 4.20 3.41 20.26; Mo 2.18 14.36 20.30; Mo 1.10 7.45 20.34; Mo 3.82 6.12 20.35; Mo 4.96 13.03 20.36; Mo 3.37 8.77 20.38"}}, "polarised_downwards": {"outcome": "It stays polar, with 102% of the bulk's polarisation across its middle.", "between_the_outermost_cation_planes_A": 17.64, "barriers_at_the_bottom_and_top_eV": {"HSE06's edges on r²SCAN+rVV10's line-up": {"for_electrons": [2.04, 1.83], "for_holes": [3.72, 3.93]}, "r²SCAN+rVV10": {"for_electrons": [1.62, 1.41], "for_holes": [2.99, 3.2]}, "PBEsol": {"for_electrons": [1.38, 1.17], "for_holes": [2.66, 2.86]}, "LDA": {"for_electrons": [1.33, 1.12], "for_holes": [2.66, 2.86]}, "RPBE": {"for_electrons": [1.44, 1.23], "for_holes": [2.71, 2.92]}, "TASK": {"for_electrons": [1.93, 1.71], "for_holes": [3.4, 3.63]}, "PBEsol_on_a_finer_k-mesh": {"for_electrons": [1.39, 1.18], "for_holes": [2.64, 2.85]}}, "upward_field_in_the_film_MV_per_cm": {"r²SCAN+rVV10": -1.2, "PBEsol": -1.2, "LDA": -1.1, "RPBE": -1.2, "TASK": -1.3}, "r²SCAN+rVV10_in_the_middle": {"upward_polarisation_of_its_structure_at_no_field_uC_per_cm2": -56.1, "upward_displacement_field_uC_per_cm2": -56.6, "strain_across_the_film_percent": -0.1}, "r²SCAN+rVV10_cation_planes_from_the_bottom": {"height_A": [0.0, 2.5, 5.02, 7.54, 10.07, 12.6, 15.14, 17.64], "cations'_offset_above_their_layer's_anions_A": [null, -0.3, -0.3, -0.3, -0.3, -0.29, -0.28, null], "that_offset_in_the_bulk_A": [-0.29, -0.29, -0.29, -0.29, -0.29, -0.29, -0.29, -0.29], "states_at_the_Fermi_level_per_eV_and_cation": [0.17, 0.009, 0.00069, 4.7e-05, 2.6e-05, 0.0003, 0.0055, 0.091], "cations'_mean_Bader_charge_e": [2.27, 2.66, 2.67, 2.67, 2.67, 2.67, 2.67, 2.48]}, "r²SCAN+rVV10_interfaces": {"bottom": {"outermost_cations_to_the_electrode's_first_plane_A": 2.56, "that_plane's_buckling_A": 0.34, "outermost_non-metals'_heights_beyond_those_cations_A": {"O": [0.27, 0.37, 0.48, 0.78, 0.82, 1.11]}, "contacts_from_the_film_to_the_electrode": [{"pair": "O–Mo", "per_nm2": 11.4, "shortest_and_mean_A": [2.12, 2.18]}, {"pair": "Zr–Mo", "per_nm2": 13.9, "shortest_and_mean_A": [2.79, 3.18]}, {"pair": "Hf–Mo", "per_nm2": 13.9, "shortest_and_mean_A": [2.8, 3.26]}], "Bader_charge_of_the_electrode's_nearer_half_e_per_nm2": 0.24, "outermost_non-metals'_mean_Bader_charges_e": {"O": -1.26}, "search": "PET-MAD relaxed 192 structures, and DFT tried 4. In J/m² over the chosen one they had 0.17, 0.00, 0.04, 0.03 in r²SCAN+rVV10, roughly, and -0.03, 0.00, 0.01, 0.01 on PET-MAD."}, "top": {"outermost_cations_to_the_electrode's_first_plane_A": 2.87, "that_plane's_buckling_A": 0.28, "outermost_non-metals'_heights_beyond_those_cations_A": {"O": [1.22, 1.26, 1.28, 1.36, 1.54, 1.56, 1.67]}, "contacts_from_the_film_to_the_electrode": [{"pair": "O–Mo", "per_nm2": 24.0, "shortest_and_mean_A": [2.06, 2.2]}, {"pair": "Zr–Mo", "per_nm2": 12.6, "shortest_and_mean_A": [2.97, 3.38]}, {"pair": "Hf–Mo", "per_nm2": 13.9, "shortest_and_mean_A": [2.99, 3.57]}], "Bader_charge_of_the_electrode's_nearer_half_e_per_nm2": 4.37, "outermost_non-metals'_mean_Bader_charges_e": {"O": -1.23}, "search": "PET-MAD relaxed 192 structures, and DFT tried 4. In J/m² over the chosen one they had 0.00, 0.03, 0.07, 0.15 in r²SCAN+rVV10, roughly, and 0.00, 0.05, 0.09, 0.09 on PET-MAD."}}, "r²SCAN+rVV10_structure": {"formula": "O97Hf24Zr24Mo55", "cell_A": [[5.245, 0.0, 0.0], [0.005, 15.105, 0.0], [2.408, 2.227, 31.746]], "only_these_atoms_are_printed": "those from 0.7 Å inside the outermost cations' planes to 3.7 Å outside", "atoms_x_y_z_A": "Mo 2.73 0.49 -2.75; Mo 5.14 1.89 -2.73; Mo 1.17 8.77 -2.60; Mo 0.83 11.51 -2.59; Mo 3.75 10.14 -2.55; Mo 1.48 6.04 -2.55; Mo 2.12 3.23 -2.54; Mo 3.86 7.38 -2.53; Mo 0.44 14.21 -2.49; Mo 4.47 4.70 -2.44; Mo 3.16 12.79 -2.41; O 3.98 1.02 -1.11; O 3.74 8.75 -0.82; O 3.43 3.56 -0.78; O 1.10 8.92 -0.48; O 0.58 14.30 -0.37; O 3.17 13.14 -0.27; Zr 2.45 10.29 -0.08; Zr 2.49 5.21 -0.06; Hf 5.15 7.42 -0.05; Hf 5.09 12.47 0.00; Zr 2.47 15.03 0.05; Hf 4.94 2.40 0.13; O 1.80 14.17 16.95; O 4.43 3.43 17.05; Hf 0.23 10.08 17.50; Hf 0.09 0.05 17.58; Zr 2.72 12.52 17.67; Zr 2.83 7.36 17.67; Zr 2.63 2.50 17.67; Hf 0.18 5.13 17.74; O 1.91 5.82 18.85; O 4.52 6.67 18.90; O 1.58 11.09 18.91; O 1.14 1.29 19.00; O 3.94 0.05 19.17; O 4.22 12.35 19.20; O 4.65 9.67 19.30; Mo 5.24 2.88 20.36; Mo 0.88 12.54 20.39; Mo 2.17 4.23 20.39; Mo 2.82 1.47 20.45; Mo 3.20 13.70 20.51; Mo 4.02 8.13 20.52; Mo 1.25 9.63 20.54; Mo 0.38 0.05 20.56; Mo 1.77 7.00 20.59; Mo 3.57 10.96 20.60; Mo 4.49 5.45 20.64"}}, "run_times": ["r²SCAN+rVV10 relaxation of the film's bulk crystal in VASP (12 atoms): 974 s on 32 vCPUs (AMD EPYC).", "r²SCAN+rVV10, PBEsol, LDA, RPBE, TASK band edges of the film's bulk crystal in VASP (12 atoms): 110 s on 32 vCPUs (AMD EPYC).", "HSE06 band edges of the film's bulk crystal in VASP (12 atoms): 2,856 s on 32 vCPUs (AMD EPYC).", "r²SCAN+rVV10 Berry phases and PBEsol optical permittivity of the film's bulk crystal in VASP (12 atoms): 1,084 s on 32 vCPUs (AMD EPYC).", "r²SCAN+rVV10 relaxation of an electrode's bulk crystal in VASP (2 atoms): 164 s on 16 vCPUs (AMD EPYC).", "r²SCAN+rVV10 relaxation and single points of a molecule in VASP (2 atoms): 313 s on 16 vCPUs (AMD EPYC).", "search for an interface's structure with the learned potential PET-MAD, 4 runs (127 to 128 atoms): 785 to 1,125 s each on 32 vCPUs (AMD EPYC).", "first relaxation of a capacitor with the learned potential PET-MAD, 18 runs (163 to 200 atoms): 12 to 35 s each on 8 vCPUs (AMD EPYC, Intel Xeon).", "r²SCAN+rVV10 relaxation of a capacitor in VASP, with steps from PET-MAD, 18 runs (163 to 200 atoms): 1,521 to 5,478 s each on 32 vCPUs (AMD EPYC, Intel Xeon).", "r²SCAN+rVV10 single point of a capacitor in VASP, with Bader charges by critic2, 3 runs (199 to 200 atoms): 2,092 to 2,830 s each on 32 vCPUs (AMD EPYC, Intel Xeon).", "PBEsol, LDA, RPBE single points of a capacitor in VASP, 3 runs (199 to 200 atoms): 1,367 to 2,269 s each on 32 vCPUs (AMD EPYC, Intel Xeon).", "PBEsol single point of a capacitor in VASP, 3 runs (199 to 200 atoms): 1,332 to 2,382 s each on 32 vCPUs (AMD EPYC, Intel Xeon).", "r²SCAN+rVV10 single point of a capacitor with spin in VASP, 3 runs (199 to 200 atoms): 3,332 to 4,545 s each on 32 vCPUs (AMD EPYC, Intel Xeon).", "TASK single point of a capacitor in VASP, 3 runs (199 to 200 atoms): 2,332 to 3,344 s each on 32 vCPUs (AMD EPYC, Intel Xeon).", "r²SCAN+rVV10 band edges and Berry phase of a crystal that repeats the film's middle in VASP, 3 runs (12 atoms): 83 to 121 s each on 32 vCPUs (AMD EPYC)."]}